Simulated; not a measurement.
{"formula": "C14H13NO", "space_group": "Pc", "property": "relaxed structure and formation energy", "method": {"name": "r²SCAN+rVV10", "program": "dft", "known_error": "On molecular and organic crystals with hydrogen in our tests, none with a Hubbard U, it put 14 formation energies 0.1 eV per atom below their measured enthalpies, and made volumes 5% too small, on average. Its competing phases and elements may have used any of our builds. Put on one zero, their energies agreed within 0.13 meV per atom in nine of ten, but about one magnetic run in fifty ended in another state."}, "notes": ["The hull is built from a list of measured and predicted phases of these elements, in the same method. Most of those were relaxed by a learned potential and then loosely by DFT, which in a few left the potential's cell as it was.", "The formation energy leaves out zero-point energy, which matters with so much hydrogen, and in our tests those of compounds rich in N–H bonds lay 0.06 to 0.19 eV per atom below their measured enthalpies.", "The cohesive energy is relative to free atoms, and not to free molecules.", "An organic compound can lie far above the hull and still keep, since its bonds change only over high barriers.", "The groups are judged by their atoms' distances, and leave out bonds to metals.", "A label such as C1 counts that element's sites, in the structure's order.", "The formation energy is relative to graphite, H₂ molecules, O₂ molecules and N₂ molecules.", "Our list of phases has no other structure of this formula, so none was compared.", "In a crystal of molecules, the gap in r²SCAN+rVV10 was typically 35 to 45% narrower than by G₀W₀ in our tests."], "structure": {"cell": {"a": 12.809, "b": 5.155, "c": 7.888, "beta": 97.27}, "sites": [["C", "2a", 0, 0.029, 0], ["C", "2a", 0.0024, 0.4175, 0.8308], ["C", "2a", 0.1043, 0.0669, 0.0637], ["C", "2a", 0.1073, 0.4533, 0.8956], ["C", "2a", 0.1611, 0.2802, 0.013], ["C", "2a", 0.2709, 0.3279, 0.0767], ["C", "2a", 0.3297, 0.1881, 0.1981], ["C", "2a", 0.4402, 0.2261, 0.2611], ["C", "2a", 0.4901, 0.046, 0.3778], ["C", "2a", 0.5015, 0.4302, 0.2094], ["C", "2a", 0.596, 0.0648, 0.4392], ["C", "2a", 0.6072, 0.4502, 0.2704], ["C", "2a", 0.6559, 0.2674, 0.3852], ["C", "2a", 0.9482, 0.2032, 0.8825], ["H", "2a", 0.1416, 0.0747, 0.6535], ["H", "2a", 0.1489, 0.3798, 0.3543], ["H", "2a", 0.3062, 0.4921, 0.0181], ["H", "2a", 0.2937, 0.0246, 0.256], ["H", "2a", 0.4446, 0.1135, 0.9196], ["H", "2a", 0.4669, 0.4231, 0.621], ["H", "2a", 0.6322, 0.0793, 0.0285], ["H", "2a", 0.6527, 0.3881, 0.7313], ["H", "2a", 0.7847, 0.2421, 0.5664], ["H", "2a", 0.7961, 0.4538, 0.4104], ["H", "2a", 0.8195, -0.0022, 0.8582], ["H", "2a", 0.9591, 0.1397, 0.5394], ["H", "2a", 0.9633, 0.4457, 0.239], ["O", "2a", 0.8454, 0.1677, 0.8165], ["N", "2a", 0.7652, 0.2802, 0.4395]], "relaxed_in": "r²SCAN+rVV10", "before_relaxation": {"source": "a measured one from the Crystallography Open Database", "space_group": "Pc", "cell": {"a": 12.951, "b": 5.226, "c": 8.046, "beta": 98.12}, "sites": [["C", "2a", 0, 0.0367, 0], ["C", "2a", 0.0026, 0.4144, 0.8309], ["C", "2a", 0.1031, 0.071, 0.0628], ["C", "2a", 0.1076, 0.4477, 0.8943], ["C", "2a", 0.16, 0.2788, 0.0111], ["C", "2a", 0.2699, 0.3231, 0.075], ["C", "2a", 0.3281, 0.1912, 0.1961], ["C", "2a", 0.4384, 0.2251, 0.2604], ["C", "2a", 0.4883, 0.0516, 0.3774], ["C", "2a", 0.5, 0.4246, 0.2088], ["C", "2a", 0.594, 0.0682, 0.4382], ["C", "2a", 0.6052, 0.4428, 0.2696], ["C", "2a", 0.6537, 0.2651, 0.3842], ["C", "2a", 0.9492, 0.2071, 0.883], ["H", "2a", 0.1386, 0.063, 0.6591], ["H", "2a", 0.1426, 0.394, 0.3581], ["H", "2a", 0.3016, 0.474, 0.0271], ["H", "2a", 0.3026, 0.062, 0.2461], ["H", "2a", 0.4396, 0.084, 0.9151], ["H", "2a", 0.4656, 0.452, 0.6331], ["H", "2a", 0.6356, 0.068, 0.0291], ["H", "2a", 0.6496, 0.424, 0.7331], ["H", "2a", 0.7806, 0.234, 0.5541], ["H", "2a", 0.7916, 0.42, 0.4221], ["H", "2a", 0.8166, 0.036, 0.8691], ["H", "2a", 0.9576, 0.113, 0.5381], ["H", "2a", 0.9656, 0.474, 0.2581], ["O", "2a", 0.8444, 0.1762, 0.8174], ["N", "2a", 0.7624, 0.2756, 0.4388]]}}, "values": {"formation_energy_eV_per_atom": -0.094, "energy_above_hull_meV_per_atom": 157, "cohesive_energy_eV_per_atom": 5.13, "band_gap_eV": 2.42, "gap_is_direct": true, "least_direct_gap_eV": 2.42, "density_g_per_cm3": 1.36, "volume_Å3_per_atom": 8.91, "magnetic_order": "none", "covalent_groups_of_non_metals_per_formula_unit": {"C14H13NO": 1}, "dimensions_of_bonding": 0, "is_polar": true, "nearest_neighbours_Å": {"H–O": 1.01, "H–N": 1.02, "C–H": 1.08, "C–C": 1.35, "C–O": 1.37}, "neighbours": {"C1, C2, C3, C4, C6, C7, C9, C10, C11 and C12": "1 H at 1.08 to 1.09 Å and 2 C at 1.35 to 1.45 Å (C–C–C 120 to 127°)", "C5 and C8": "3 C at 1.40 to 1.45 Å", "C13": "2 C at 1.39 and 1.40 Å and 1 N at 1.41 Å", "C14": "1 O at 1.37 Å and 2 C at 1.39 and 1.40 Å", "H1, H2, H3, H4, H5, H6, H7, H8, H12 and H13": "1 C at 1.08 to 1.09 Å", "H9 and H10": "1 N at 1.02 Å, facing 1 O at 2.06 to 2.21 Å (N–H···O 172°)", "H11": "1 O at 1.01 Å, facing 1 N at 1.75 Å (O–H···N 174°)", "O": "1 H at 1.01 Å and 1 C at 1.37 Å", "N": "2 H at 1.02 Å (110° apart) and 1 C at 1.41 Å"}, "lowest_mixture_of_other_formulas": [{"formula": "C", "share_of_atoms": 0.414}, {"formula": "CH4", "space_group": "I-43m", "share_of_atoms": 0.345, "formation_energy_eV_per_atom": -0.258, "structure_is_from": "the Materials Project"}, {"formula": "NH3·H2O", "space_group": "Pbca", "share_of_atoms": 0.241, "formation_energy_eV_per_atom": -0.675}], "energy_above_that_mixture_meV_per_atom": 157}, "measured": ["Measured at 120 K: a = 12.951 Å, b = 5.226 Å, c = 8.046 Å and β = 98.12° (Journal of the American Chemical Society, 2003; COD 4114397). The relaxed volume is 4.2% smaller. In the measured cell, the relaxed fractional coordinates put every atom but H within 0.05 Å of its measured place, and every H within 0.26 Å. A measured place of H is often rough, above all where it was found with X-rays, which hardly see H and put it too near the atom that it is bonded to."], "notes_on_the_results": {"notes": ["DFT reaches this structure both by itself and after a learned potential has taken the relaxation's first steps. No distortion of lower symmetry was looked for, except any that an order of spins or orbitals brings, so the crystal may be unstable against one.", "The strongest bonds, judged by their lengths, form separate C₁₄H₁₃ON groups, and the shortest contact between those is H–N at 1.75 Å. Between atoms other than H it is O–N at 2.75 Å.", "No moments survive from a start with parallel spins.", "The band gap is direct, at the zone-boundary point k = (0.5, 0, 0). Here k is in the reciprocal axes of the conventional cell."]}, "run_times": {"relaxation_and_ground_state": ["The learned potential PET-MAD, first guess at the structure, which DFT may not use (58 atoms): 25 s on 4 vCPUs (Intel Xeon).", "r²SCAN+rVV10 single point, 2 runs (58 atoms, 18 k-points, spin-polarised): 10 to 14 s each on 16 vCPUs (AMD EPYC).", "r²SCAN+rVV10 relaxation, 5 runs (58 atoms): from 10 s (12 k-points, 3 steps) to 35 s (18 k-points, 13 steps) on 16 vCPUs (AMD EPYC), summing to 96 s.", "r²SCAN+rVV10 single point with band energies, 2 runs (58 atoms, 18 k-points): 19 s (bands at 28 k-points) and 30 s (bands at 72 k-points) on 16 vCPUs (AMD EPYC).", "Together these used 47 vCPU-minutes."]}}